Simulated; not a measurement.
{"formula": "SmSbTe", "space_group": "P4/nmm", "property": "Seebeck coefficient against doping and temperature", "of": {"carriers": "holes"}, "method": {"name": "Boltzmann equation at a constant relaxation time, on r²SCAN's bands with spin–orbit coupling and without rVV10", "program": "VASP 6.6.1 and BoltzTraP2 26.3.1", "known_error": "In our tests on six undoped semimetals at 300 K, it had the wrong sign in four, and missed the measured coefficients by 9 to 177 μV/K. In later tests with our DFT code on ScAs and WSi₂, whose bands overlap by over 1 eV, it had the right signs, and missed their small coefficients by up to 7 μV/K. Our only test on a doped crystal whose bands overlap by over 0.1 eV in r²SCAN was Cu₃SbSe₄, which is really a semiconductor, and there it missed measured coefficients by up to 340 μV/K."}, "notes": ["The bands are VASP's, with its own PAW files, since our DFT code can't give spin–orbit coupling with the PAW files that we made to hold 4f in the core. So their gap without the coupling can differ from the ground state's.", "BoltzTraP2 interpolated the bands from 654 k-points that symmetry leaves distinct, and misses further points near the edges by about 12 meV.", "Each mass is that of one parabolic band with as many holes and the same conductivity or Seebeck coefficient. Those are of the holes alone, and count the undoped crystal's own among them.", "The values without an axis are for grains of all orientations side by side.", "While one sign of carrier conducts, the coefficient depends on how the relaxation time changes with energy, and not on its length. The second set of values has scattering in proportion to the density of states, which in doped crystals missed measurements by more, nearly always falling short, and sometimes had the wrong sign. Among undoped semimetals it had the measured sign in CoSi, NbP, NbAs, TaAs and ScAs, but on r²SCAN's bands not in Fe₂VAl.", "Doping only moves the Fermi level in the static crystal's bands, which is crude at 10²¹ per cm³. Phonon drag and polarons are left out, and whether the crystal can be so doped or so heated isn't calculated.", "The remaining notes are on the crystal's structure and ground state.", "Sm is calculated as trivalent, with its 4f electrons held in the core, so their moment and levels are left out. Its PAW file is pslibrary's, regenerated with an added f projector that was set by agreement with VASP.", "Sm's empty 4f level may really lie below the conduction band, and narrow the gap.", "The ground state's values with spin–orbit coupling are our DFT code's without it, plus the changes that VASP finds in r²SCAN, since our DFT code can't add it with our PAW files that hold 4f electrons in the core."], "caution": "Some of these results are doubtful; see the notes after them.", "structure": {"origin_choice": 2, "cell": {"a": 4.285, "c": 9.423}, "sites": [["Sm", "2c", 0.25, 0.25, 0.2758], ["Sb", "2a", 0.75, 0.25, 0], ["Te", "2c", 0.25, 0.25, 0.6234]], "relaxed_in": "r²SCAN+rVV10", "starting_structure": "a calculated one from the Materials Project"}, "values": {"seebeck_coefficient_microvolt_per_K": null}, "ground_state": {"method": "r²SCAN+rVV10", "program": "our DFT code", "energy_above_hull_meV_per_atom": 0, "magnetic_order_without_4f_moments": "none"}, "notes_on_the_results": {"notes": ["The interpolation misses further points near the edges by about 12 meV, which is more than our check allows. So the figures are only a guide, and aren't counted as this crystal's values.", "The undoped crystal's own electrons and holes change the coefficient by 10 μV/K or more up to 10²¹ per cm³ at 300 K, up to 10²¹ at 600 K and up to 10²¹ at 900 K, and the second set's often at heavier doping and lower temperature too. Those values, of which some even have their sign reversed, hang on the overlap, and on giving electrons and holes the same relaxation time. r²SCAN can close a real gap.", "The bands have an overlap of 0.31 eV, against an overlap of 0.34 eV without spin–orbit coupling. A narrow gap or an overlap can change much with the method, and these results with it. The 4f electrons of Sm are held in the core. That leaves out their moments, which would scatter the carriers, and their levels, which may lie in the gap and trap them.", "Within 0.3 eV of their top, the valence bands have maxima at a point near k = (0.1, 0.1, 0) (4 valleys), at a point near k = (0.3, 0.12, 0.5) (8 valleys, 0.09 eV lower), at a point near k = (0.42, 0, 0.5) (4 valleys, 0.14 eV lower), at Z (one valley, 0.15 eV lower) and further off at other points. Here k is in the reciprocal axes of the conventional cell. Valleys with a barrier of under 15 meV between them count as one.", "If the real crystal has a gap, even HSE06 may leave it too narrow or closed, since the structure was relaxed without one, which can move the bonds that set it.", "The undoped values hang on the overlap, and the coefficient above all on the assumption that electrons and holes have the same relaxation time.", "The highest power factor is sought among the dopings of 10¹⁷ to 10²¹ per cm³ that give the coefficient the carriers' own sign, and leave the Fermi level within 0.5 eV of the overlap. At 300, 600 and 900 K it is still rising at one of those limits. At 300, 600 and 900 K its coefficient is under 100 μV/K in size, so the carriers' own conduction of heat would leave a poor thermoelectric."]}, "run_times": {"this_property": ["VASP, r²SCAN single point, 2 runs (6 atoms): 34 s (32 k-points, light settings) and 2.1 min (128 k-points) on 4 vCPUs.", "VASP, r²SCAN single point with band energies (6 atoms, 128 k-points, bands at 413 k-points): 17 min on 4 vCPUs (AMD EPYC).", "VASP, r²SCAN+SOC single point with band energies, 4 runs (6 atoms, 100 k-points): from 5.8 min (bands at 32 k-points) to 25 min (bands at 270 k-points) on 16 vCPUs, summing to 68 min.", "BoltzTraP2, band interpolation and Boltzmann transport (6 atoms, 12 bands, 654 irreducible k-points): 16 s on 4 vCPUs (AMD EPYC).", "BoltzTraP2, band interpolation and search for valleys (6 atoms, 12 bands, 654 irreducible k-points): 13 s on 4 vCPUs (AMD EPYC).", "Together these used 20 vCPU-hours."]}}